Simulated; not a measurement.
{"property": "binding of a point defect to a dislocation", "host": "GaP", "host_structure": "zinc-blende", "dislocation": "perfect 60° dislocation", "burgers_vector": "1/2⟨110⟩, 3.86 Å long", "line": "⟨110⟩", "glide_plane": "{111}", "core": "P core", "form": "glide set, with a 5/7 ring and a single period (rings as seen along the line)", "defect": "O in place of P", "series": ["Substitutes for P, and its vacancy, at the perfect 60° dislocation (P core) in GaP, by defect", "O in place of P at the dislocations of GaP, by dislocation"], "definition": "The defect's energy in the perfect crystal less that at its best place found at the core, each over the same cell without it, so that a positive value means attraction. The defect is defined by the atoms added and removed, and may take any shape. The main value has the Fermi level at the middle of each method's own gap, and on each side the charge that HSE06 makes stable there, among those found. The cores' own bands keep their filling.", "cell": "A periodic cell of 576 atoms, 15.4 Å long along the line, has two straight dislocations of opposite sign. Each lies 19 Å from the nearest other, and the cell was strained to cancel its mean stress, except along the line. They were begun undissociated, and the cell is too small for widely split partials. The two cores are chemically unlike, and can carry opposite charges, which shifts each one's electrostatic potential. One dislocation takes the defect.", "method": "Plane-wave PAW DFT in our DFT code, at 0 K, with no vibrations or spin–orbit coupling. Every run has a cutoff of 330 eV (the middle of its fade, and below the program's default for many elements) and Gaussian smearing of 0.01 eV. r²SCAN relaxed the structures, at its own lattice. The values in HSE06 and a dielectric-dependent r²SCAN hybrid (10.7% exact exchange, which is 1/ε∞ in r²SCAN) are single points on those. Each supercell's energy follows our DFT code's search for lower electronic states, magnetic ones included. The reference is a perfect supercell of 576 atoms with the same length along the line. Forces are under 0.02 eV/Å, at the k-point (¼, ¼, ¼). Charged cells have Kumagai and Oba's correction, with r²SCAN's static permittivity (a mean of 11.4), and the two cells are aligned by the potential at the atoms farthest from the cores. A charge counts only where our own test finds its carriers bound to the defect, and not spread through the cell or along a core. A carrier that only a hybrid's own relaxation would trap is missed.", "search": "At the core the learned potential PET-MAD made 57 relaxations, from unlike sites and from random leaps. At each charge of the main search another learned potential relaxed 37 starts. DFT relaxed 20 structures: the lowest of those and some sites picked for their strain or bonding, and at other charges its own lowest and some with a bond opened. The perfect crystal was searched likewise, with 14 in DFT.", "known_errors": "This kind of calculation missed its small check against measurements. In Si, r²SCAN binds neutral O 44% and neutral B 90% more strongly than measured, and neutral Au 53% more weakly, though measurements average over sites. A weaker check of sites, mostly against images of nitride alloys, passed with 9 of 10: in eight cases in GaN, AlN and diamond (four from one experiment) r²SCAN puts the solute on the observed side of the core, as its size alone would, and in GaN it picks the dislocation that gathers more Al, but not the one that gathers more Mg. Binding energies in other hosts, and the charge levels, are unchecked. In 15 repeats, a cell with 1.8 times the atoms changed r²SCAN's binding by 0.025 eV (3%) on average, and by up to 0.08 eV (20%) for a charged dopant in GaAs. In 5, a longer line changed it by 0.016 eV (1%) on average. In 29 random cases, two searches from different seeds, one twice as wide and neither with exchanges of atoms, gave main values within 0.05 eV in 25. For a vacancy and an interstitial in SiC they differed by 0.6 and 0.7 eV (19 and 66%). In 6 cases the energy at some charge differed by over 0.1 eV, so the other charges and the levels are less sure. On 67 bindings in 14 semiconductors, r²SCAN in VASP differed by 0.024 eV (2%) on average, and at most by 0.18 eV (43%), for Cu in InP. That leaves out five in which VASP ended in another spin state, and those in which it gave no value. In 58 tests of r²SCAN, PBEsol and RPBE on small cells, these settings gave forces within 0.5% of those at 600 eV with the default cores.", "doubts": ["A charged defect's binding here includes the electrostatic potential of a charged line, which depends on the distance to the other core, and in a real crystal on its screening."], "charge": {"at_the_core": 1, "in_the_perfect_crystal": 1}, "binding_energy_eV": {"r²SCAN": 1.57, "HSE06": 1.59, "dielectric-dependent r²SCAN hybrid": 1.64}, "by_charge": {"+1": {"r²SCAN at the core": "3 Ga at 1.92–1.95 Å, 0.0 μB", "r²SCAN in the perfect crystal": "3 Ga at 2.02 Å, 0.0 μB", "binding_eV": {"r²SCAN": 1.57, "HSE06": 1.59}}, "0": {"r²SCAN at the core": "2 Ga at 1.82 Å, 1.0 μB", "r²SCAN in the perfect crystal": "3 Ga at 1.99 Å, 1.0 μB", "binding_eV": {"r²SCAN": 1.76, "HSE06": 1.68}}, "−1": {"r²SCAN at the core": "3 Ga at 1.91–2.01 Å, 0.0 μB", "r²SCAN in the perfect crystal": "3 Ga at 1.91–2.09 Å, 0.0 μB", "binding_eV": {"r²SCAN": 2.08, "HSE06": 2.1}}, "−3": {"r²SCAN at the core": "changes the other dislocation's bonds, probably by passing carriers to it", "r²SCAN in the perfect crystal": "leaves electrons in a band"}}, "charge_levels": {"about": "Transitions between the charges that count, in eV above the perfect crystal's valence edge, so with no shallow, hydrogen-like ones. HSE06 has only the charges that r²SCAN makes stable, or nearly so, in or near its gap, at the core or in the crystal. The core's are given only within the window in which the clean core stays neutral, as judged by the clean array's bands and by opening or forming a bond to trap two carriers, with like trials of one. Here it's narrowed by a deeper trap, which separate runs found by relaxing a guest's charged form without the guest.", "r²SCAN": {"crystal's_gap": 1.85, "in_the_perfect_crystal": {"+1/0": 1.05, "0/−1": 1.2}, "window": [0.46, 1.11], "at_the_core": {"+1/0": 0.86, "0/−1": 0.87}, "binding_eV_with_the_Fermi_level_at_the_window's_ends": [1.57, 1.99]}, "HSE06": {"crystal's_gap": 2.23, "in_the_perfect_crystal": {"+1/0": 1.39, "0/−1": 1.48}, "window": [0.76, 1.51], "at_the_core": {"+1/−1": 1.18}, "binding_eV_with_the_Fermi_level_at_the_window's_ends": [1.59, 2.1]}}, "structures_in_r²SCAN": {"about": "Of the main states. Atoms are given in Å from the guest, with z along the line, and at the core y normal to {111}. The crystal's nearest neighbours are 2.36 Å apart. A Löwdin charge depends on its basis, and suits only a comparison of the two places.", "clean_core": {"period_ang": 3.86, "in_7.71_ang_of_line": {"rings_of_3_4_5_or_7_atoms": {"5": 2, "7": 6}, "atoms_without_their_four_usual_neighbours": {"P bonded to 2 Ga and 1 P": 2, "P bonded to 3 Ga and 1 P": 2}}, "shortest_and_longest_bonds_ang": {"Ga–P": [2.29, 2.52], "P–P": [2.21, 2.21]}, "least_and_greatest_bond_angle_deg": [85, 137]}, "at_the_core": {"ang_from_the_core's_middle": 3.6, "side": "the extra half-plane's (compressed)", "clean_site's_Voronoi_volume_percent_over_the_crystal's": -7.8, "clean_site's_neighbours": {"Ga": 4}, "electron's_potential_energy_at_the_clean_site_over_the_far_atoms'_eV": 0.48, "nearest_atoms": "3 Ga at 1.92–1.95 Å", "ang_off_its_site": 0.51, "host_atoms_that_moved_over_0.3_bonds": 0, "Lowdin_charge_e": -0.68, "moment_added_to_the_cell_muB": 0.0, "charge_correction_eV": 0.07, "atoms": ["O 0.00 0.00 0.00", "Ga -1.03 0.87 -1.37", "Ga -0.13 -1.91 0.21", "Ga 1.74 0.90 0.05", "Ga -1.36 1.23 2.82", "P -0.56 3.17 -1.07", "P 0.92 -2.85 -1.67", "P -0.18 0.12 -3.43", "P 1.33 3.19 0.03", "P 2.85 0.23 1.98", "P 2.95 0.24 -1.86", "P -3.28 0.32 -1.32", "P -2.34 -2.70 0.41", "P 0.86 -2.76 2.15", "Ga 3.10 -2.07 -1.86", "Ga -0.18 -2.16 -3.57", "P -3.40 0.35 2.48", "Ga 3.08 -2.07 2.03"]}, "in_the_perfect_crystal": {"nearest_atoms": "3 Ga at 2.02 Å", "ang_off_its_site": 0.4, "host_atoms_that_moved_over_0.3_bonds": 0, "Lowdin_charge_e": -0.67, "moment_added_to_the_cell_muB": 0.0, "charge_correction_eV": 0.07, "atoms": ["O 0.00 0.00 0.00", "Ga -1.12 0.79 1.47", "Ga -0.14 -2.00 -0.23", "Ga 1.84 0.80 -0.23", "Ga -1.48 1.05 -2.58", "P -0.15 0.11 3.52", "P 0.94 -2.98 1.63", "P 3.13 0.11 1.63", "P -1.26 3.19 1.54", "P -3.42 0.12 1.54", "P 0.90 -2.92 -2.19", "P 3.05 0.12 -2.19", "P 1.97 3.19 -0.32", "P -2.35 -2.92 -0.32", "Ga -0.17 -2.24 3.57", "Ga 3.17 -2.24 1.64", "Ga 2.06 0.91 3.57", "P -1.30 3.32 -2.26", "P -3.56 0.12 -2.26", "P -0.17 0.12 -4.22"]}}, "run_times": ["r²SCAN relaxation of the host alone in the dipole's cell, with a search for lower electronic states, in our DFT code (576 atoms): 45 s on one H100.", "a search of a defect's sites and shapes, with the learned potential PET-MAD, 2 runs (576 atoms): 245 to 287 s each on 16 vCPUs (AMD EPYC).", "r²SCAN relaxation of the defect in the dipole's cell, with a search for lower electronic states, in our DFT code, 20 runs (576 atoms): 44 to 143 s each on one H100.", "relaxations with a learned potential, and not DFT, 8 runs (576 atoms): 4 to 10 s each on one shared H100.", "r²SCAN relaxation of the host after the guest has left, in the dipole's cell, with a search for lower electronic states, in our DFT code, 3 runs (576 atoms): 52 to 64 s each on one H100.", "HSE06 single point of the defect in the dipole's cell, with a search for lower electronic states, in our DFT code, 3 runs (576 atoms): 99 to 104 s each on one H100.", "HSE06 single point of the host alone in the dipole's cell, with a search for lower electronic states, in our DFT code (576 atoms): 85 s on one H100.", "r²SCAN relaxation of carriers that the clean core traps, in the dipole's cell, with a search for lower electronic states, in our DFT code, 8 runs (576 atoms): 46 to 149 s each on one H100.", "HSE06 single point of carriers that the clean core traps, in the dipole's cell, with a search for lower electronic states, in our DFT code, 2 runs (576 atoms): 87 to 97 s each on one H100.", "dielectric-dependent r²SCAN hybrid single point of the defect in the dipole's cell, with a search for lower electronic states, in our DFT code (576 atoms): 122 s on one H100.", "dielectric-dependent r²SCAN hybrid single point of the host alone in the dipole's cell, with a search for lower electronic states, in our DFT code (576 atoms): 116 s on one H100.", "r²SCAN relaxation of the host alone in the perfect supercell, with a search for lower electronic states, in our DFT code (576 atoms): 35 s on one H200.", "r²SCAN relaxation of the defect in the perfect supercell, with a search for lower electronic states, in our DFT code, 14 runs (576 atoms): 41 to 104 s each on one H100.", "HSE06 single point of the defect in the perfect supercell, with a search for lower electronic states, in our DFT code, 3 runs (576 atoms): 100 to 103 s each on one H100.", "HSE06 single point of the host alone in the perfect supercell, with a search for lower electronic states, in our DFT code (576 atoms): 79 s on one H200.", "dielectric-dependent r²SCAN hybrid single point of the defect in the perfect supercell, with a search for lower electronic states, in our DFT code (576 atoms): 123 s on one H100.", "dielectric-dependent r²SCAN hybrid single point of the host alone in the perfect supercell, with a search for lower electronic states, in our DFT code (576 atoms): 112 s on one H200."]}